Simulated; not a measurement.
{"series": "CH3N(CH3)CH2CH*, on the clean faces of conductors", "what_changes": "the face", "about": "These values are gathered from the members' own records, and the series may have further members that aren't given here. A pair of members is compared in the methods that have both. The methods disagree on it if two put it in opposite orders, each by more than any stated margin, and it's otherwise too close to tell if one is within that margin. Signs are counted likewise. A percentage is null where the mean size is within the margin. Agreement between methods doesn't show that they're right.", "quantities": [{"quantity": "the energy of 4 CH4(g) + NH3(g) → CH3N(CH3)CH2CH* + 5 H2(g), in eV", "methods_and_checks": ["Plane-wave PAW DFT. rev-vdW-DF2 made the structures and vibrations, from starts that learned potentials proposed, and r²SCAN+rVV10, optB88-vdW and RPBE are single points on those structures. optB88-vdW is close kin to rev-vdW-DF2, so their agreement shows little, and RPBE has no dispersion, so it binds large fragments too weakly. A star marks what is adsorbed. Each fragment is alone in its cell on a clean face, where a film that grows is crowded and rough. Energies are electronic, with no zero-point energy unless they say so. Against 9 binding energies of H, O and small molecules on Ru, Rh and Ir, derived from measurements, the mean absolute error was 0.33 eV (29% of the mean size) in rev-vdW-DF2, 0.49 (43%) in r²SCAN+rVV10, 0.33 (29%) in optB88-vdW and 0.29 (25%) in RPBE. In rev-vdW-DF2, all of them were too strong. RPBE's error is mostly that of NH₃ and two alkanes, which it binds too weakly or not at all. In rev-vdW-DF2, 7 differences between them of over 0.2 eV (0.61 on average) were 25% off, and 100% had the right sign. So rev-vdW-DF2 missed our pass mark (0.2 eV and 25%, with differences under 50% off and 85% right in sign). Trends between faces are barely tested. No measured case had a halogen, a precursor or a large ligand, or was on Mo or a compound."], "members": [{"member": "CoSi₂(110)", "rev-vdW-DF2": 2.64, "r²SCAN+rVV10": 2.92, "optB88-vdW": 2.57, "RPBE": 4.53}, {"member": "CoSi₂(111)", "rev-vdW-DF2": 2.58, "r²SCAN+rVV10": 2.79, "optB88-vdW": 2.58, "RPBE": 4.52}, {"member": "NiAl(100)", "rev-vdW-DF2": 2.09, "r²SCAN+rVV10": 2.44, "optB88-vdW": 1.97, "RPBE": 3.91}, {"member": "NiSi(010)", "rev-vdW-DF2": 2.44, "r²SCAN+rVV10": 2.63, "optB88-vdW": 2.39, "RPBE": 4.32}], "agreement": {"margin": 0.05, "all methods but RPBE": {"on_each_member's_sign": {"agree": 4, "disagree": 0}, "on_each_pair's_order": {"agree": 5, "disagree": 0, "too_close_to_tell": 1}}, "all methods": {"on_each_member's_sign": {"agree": 4, "disagree": 0}, "on_each_pair's_order": {"agree": 5, "disagree": 0, "too_close_to_tell": 1}}, "r²SCAN+rVV10 against rev-vdW-DF2": {"on_each_member's_sign": {"agree": 4, "disagree": 0}, "on_each_pair's_order": {"agree": 6, "disagree": 0}, "mean_difference": 0.257, "mean_absolute_difference_as_percent_of_the_mean_size": 10.6, "mean_absolute_difference_in_changes_between_members_as_percent_of_their_mean_size": 30.7}, "optB88-vdW against rev-vdW-DF2": {"on_each_member's_sign": {"agree": 4, "disagree": 0}, "on_each_pair's_order": {"agree": 5, "disagree": 0, "too_close_to_tell": 1}, "mean_difference": -0.06, "mean_absolute_difference_as_percent_of_the_mean_size": 2.5, "mean_absolute_difference_in_changes_between_members_as_percent_of_their_mean_size": 21.2}, "RPBE against rev-vdW-DF2": {"on_each_member's_sign": {"agree": 4, "disagree": 0}, "on_each_pair's_order": {"agree": 5, "disagree": 0, "too_close_to_tell": 1}, "mean_difference": 1.88, "mean_absolute_difference_as_percent_of_the_mean_size": 77.2, "mean_absolute_difference_in_changes_between_members_as_percent_of_their_mean_size": 20.7}}}]}